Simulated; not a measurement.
{"material": "amorphous Sn₆₅In₂₆Al₉ oxide", "nominal_atomic_percent": {"Al": 3.19, "In": 9.2, "O": 64.6, "Sn": 23.01}, "how_its_cells_were_made": "The learned potential PET-MAD-S 1.6 cooled 6 melts of about 99 atoms (starting temperature 3400 to 3800 K) at 74 to 250 K/ps, with its pressure corrected to DFT's, to 45% of their starting temperature, and then to 300 K in a few ps. VASP, in r²SCAN+rVV10 without spin, then relaxed each glass's atoms and volume at 0 K. Springs kept the hot anions from pairing. So fast a quench leaves more disorder than a real glass has, and the composition may really crystallise or unmix.", "cell": "Number 2 of 6. One cell's values scatter about the glass's.", "atoms_in_the_cell": {"Al": 3, "In": 9, "O": 64, "Sn": 23}, "structure": {"method": "A learned potential's quench, last relaxed in r²SCAN+rVV10 by our DFT code.", "cubic_cell_side_angstrom": 10.798, "positions_angstrom": {"Al": [[5.91, 5.18, 6.3], [10.37, 2.23, 5.68], [5.63, 4.83, 0.72]], "In": [[0.15, 6.9, 6.07], [7.23, 10.13, 3.96], [6.39, 6.32, 3.48], [2.59, 2.72, 1.61], [3.56, 1.3, 4.33], [8.58, 0.18, 1.15], [7.73, 10.0, 9.09], [2.42, 8.84, 8.09], [8.54, 5.03, 8.6]], "O": [[8.72, 6.98, 9.91], [9.36, 6.35, 7.21], [4.65, 0.97, 6.03], [0.34, 0.41, 8.27], [7.93, 7.99, 2.94], [4.55, 7.83, 10.79], [1.99, 4.2, 3.36], [2.05, 9.88, 9.91], [6.82, 4.0, 3.25], [4.33, 2.5, 2.82], [4.1, 5.09, 1.56], [3.12, 3.1, 5.45], [10.29, 2.1, 9.92], [6.41, 8.54, 8.13], [6.71, 6.05, 7.72], [9.26, 10.25, 3.2], [3.62, 9.0, 5.86], [3.75, 7.19, 8.14], [4.62, 0.35, 0.41], [7.09, 1.44, 4.32], [7.55, 0.9, 10.25], [6.62, 8.99, 5.53], [6.78, 6.0, 1.41], [10.35, 4.89, 9.86], [7.95, 4.07, 10.45], [4.97, 2.14, 8.93], [0.77, 3.67, 1.22], [4.18, 9.98, 8.39], [9.52, 9.81, 10.41], [0.97, 9.27, 3.62], [4.52, 10.28, 3.53], [1.48, 6.4, 0.96], [9.99, 7.57, 1.36], [7.27, 6.16, 5.34], [4.9, 5.66, 4.88], [5.1, 7.83, 2.7], [2.13, 1.1, 2.89], [5.98, 3.38, 6.2], [9.47, 8.45, 5.32], [2.7, 1.59, 7.92], [4.25, 4.74, 7.27], [0.66, 0.63, 5.4], [10.69, 0.62, 1.39], [6.92, 9.06, 0.3], [10.41, 2.36, 3.85], [9.48, 4.78, 2.19], [1.88, 5.79, 6.24], [7.82, 3.06, 8.09], [2.07, 1.68, 10.54], [5.42, 5.23, 9.85], [2.7, 6.81, 3.57], [1.22, 7.04, 8.85], [10.71, 6.46, 3.96], [0.27, 3.21, 6.93], [8.42, 2.28, 1.81], [9.16, 0.95, 6.2], [2.16, 4.06, 9.18], [0.95, 8.74, 6.68], [8.94, 9.13, 7.66], [3.0, 8.91, 1.81], [6.77, 0.39, 7.43], [8.82, 3.4, 5.51], [5.79, 3.05, 0.68], [6.63, 0.13, 2.11]], "Sn": [[5.46, 7.05, 9.14], [2.6, 5.58, 8.12], [9.71, 3.48, 0.46], [1.01, 2.52, 8.58], [0.4, 0.15, 10.31], [6.23, 2.17, 2.47], [0.34, 0.47, 3.36], [7.88, 7.66, 6.62], [3.12, 8.81, 3.9], [3.06, 5.02, 4.77], [3.44, 6.94, 1.53], [0.65, 5.31, 2.46], [9.97, 8.27, 3.35], [7.97, 7.49, 0.92], [3.55, 0.66, 9.6], [4.22, 2.7, 7.1], [5.26, 9.97, 6.71], [5.03, 9.53, 1.41], [10.76, 6.78, 10.34], [8.71, 3.43, 3.54], [10.36, 10.19, 6.67], [6.74, 2.59, 9.72], [7.45, 2.02, 6.34]]}}, "density": {"method": "The volume that VASP's r²SCAN+rVV10 gave after the learned potential's quench.", "known_error": "It was 4% from the measured density (root mean square) in 45 oxide glasses and dense films.", "g_per_cm3": 6.42}, "thermal_conductivity": {"method": "Calculated by the harmonic theory of Allen and Feldman, in r²SCAN+rVV10 without spin, by our plane-wave PAW DFT code. That relaxed the cell's atoms again at its volume, to 0.003 eV/Å, and found its force constants by perturbation theory, at 500 eV and Γ. They were interpolated to 4×4×4 wavevectors, with the long-ranged forces of the Born charges. A mode's diffusivity sums its couplings to the others by the heat flux, and we gave that sum's delta function a Gaussian's standard deviation of 1.1 meV, which is four spacings of the lower half of the modes. The modes have Bose–Einstein statistics, and the structure is frozen at every temperature. Anharmonicity, the long free paths of sound waves, any electrons' heat and a film's interfaces are left out.", "known_error": "It usually reads low, and it failed its check on films. For about 55 bulk oxide glasses at room temperature, it gave a median 0.8 of the measured value, and 0.65 to 1.1 for eight in ten. About a quarter of those were measured as diffusivities, which we multiplied by our own heat capacities. For 19 oxide and nitride films the median was 0.8 too, but that range was 0.5 to 1.6, and it predicted the changes between one laboratory's films no better than assuming none. In–Zn and In–Ga–Zn oxides read 0.45 to 0.75, and no oxide of Hf or Zr could be checked. Other temperatures are nearly unchecked, and the cold values can be much lower still, as Si₃N₄'s was at 100 K.", "at_300_k_w_per_m_k": 0.768, "along_x_y_and_z_at_300_k_w_per_m_k": [0.79, 0.713, 0.801], "by_temperature_w_per_m_k": {"100 K": 0.412, "150 K": 0.55, "200 K": 0.648, "250 K": 0.718, "300 K": 0.768, "400 K": 0.83, "500 K": 0.863, "600 K": 0.884}}, "dielectric_response": {"method": "Perturbation theory in r²SCAN+rVV10 by our DFT code, on a shifted 2×2×2 mesh, with the ions' part from the harmonic modes at Γ. One soft mode can dominate that part in a cell.", "known_error": "These weren't themselves checked against measurements. In 356 oxide cells both constants were a median 2% above those of a method in VASP, whose static constant erred by about 25% against measured oxides. That one was 1.6 to 1.8 times too high for five of nine films with much La or Zr, and only 0.4 to 0.6 of the four highest measured constants, those of Nb₂O₅, SrTa₂O₆, LaLuO₃ and a bismuth borate.", "electronic_dielectric_constant": 4.26, "static_dielectric_constant": 14.2, "mean_born_charges_e": {"Al": 2.88, "In": 3.41, "O": -2.07, "Sn": 4.05}}, "notes_on_the_results": {"remarks": ["1 of the 6 melts showed Bragg peaks at first, and ended amorphous only when cooled again, faster."]}, "run_times": ["r²SCAN+rVV10 relaxation, perturbation theory with a field and Allen–Feldman sums in our DFT code (99 atoms): 629 s on 16 vCPUs (AMD EPYC)."]}